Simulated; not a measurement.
{"series": "HCOOH* → COOH* + H* on Ru(0001)", "what_changes": "the layer that covers the face", "about": "These values are gathered from the members' own records, and the series may have further members that aren't given here. A pair of members is compared in the methods that have both. The methods disagree on it if two put it in opposite orders, each by more than any stated margin, and it's otherwise too close to tell if one is within that margin. Signs are counted likewise. A percentage is null where the mean size is within the margin. Agreement between methods doesn't show that they're right.", "quantities": [{"quantity": "the top above the free molecule, in eV", "methods_and_checks": ["Plane-wave PAW DFT. rev-vdW-DF2 made the structures and vibrations, from starts that learned potentials proposed, and r²SCAN+rVV10, optB88-vdW and RPBE are single points on those structures. optB88-vdW is close kin to rev-vdW-DF2, so their agreement shows little. RPBE has no dispersion, so it binds large fragments too weakly, to the slab and to each other. A star marks what is adsorbed. Energies are electronic, with no zero-point energy unless they say so. PET-MAD ran with D3 dispersion. A covered cell keeps its whole layer, and no barrier to getting through that is counted. Against 15 barriers of small molecules on Ru, Rh, Ir and NiAl, derived from measurements (three are those of functionals that match molecular beams, one of them RPBE), the mean absolute error was 0.41 eV (46% of the mean size) in rev-vdW-DF2, 0.50 (55%) in r²SCAN+rVV10, 0.35 (39%) in optB88-vdW and 0.16 (18%) in RPBE. On average rev-vdW-DF2 put the 7 from the gas 0.56 eV (77%) too low, the 5 splittings on the surface 0.29 eV (31%) too low and the 3 recombinations 0.28 eV (22%) too high. In rev-vdW-DF2, 29 differences between them of over 0.2 eV (0.87 on average) were 58% off, and 86% had the right sign. So rev-vdW-DF2 missed our pass mark (0.2 eV and 25%, with differences under 50% off and 85% right in sign). RPBE met it. Trends between faces are barely tested. No measured case had a halogen, a precursor or a large ligand, or was on Mo or a silicide. That check is of clean faces. Among spectators only two values were checked, water's binding among O on Ru and CO's barrier to burning among O on Rh (with 0.44 of a layer, against the measured 0.5), and the mean absolute error was 0.18 eV (20% of the mean size) in rev-vdW-DF2, 0.33 (37%) in r²SCAN+rVV10, 0.18 (21%) in optB88-vdW and 0.27 (30%) in RPBE. These are too few for a pass."], "members": [{"member": "none", "rev-vdW-DF2": -0.62, "r²SCAN+rVV10": -0.96, "optB88-vdW": -0.52, "RPBE": 0.36}, {"member": "cymene*, 1 in the cell, or 0.6 a nm² (cymene is p-cymene, C10H14)", "note": "Its own record lists doubts.", "rev-vdW-DF2": -0.53, "r²SCAN+rVV10": -0.84, "optB88-vdW": -0.48, "RPBE": 0.4}, {"member": "(Cp)*, 2 in the cell, or 1.3 a nm² (Cp is cyclopentadienyl, C5H5)", "note": "Its own record lists doubts.", "rev-vdW-DF2": -0.57, "r²SCAN+rVV10": -0.9, "optB88-vdW": -0.5, "RPBE": 0.49}, {"member": "(EtCp)*, 2 in the cell, or 1.3 a nm² (EtCp is ethylcyclopentadienyl, C7H9)", "note": "Its own record lists doubts.", "rev-vdW-DF2": -0.6, "r²SCAN+rVV10": -0.94, "optB88-vdW": -0.53, "RPBE": 0.49}, {"member": "PhEt*, 2 in the cell, or 1.3 a nm² (PhEt is ethylbenzene, C8H10)", "note": "Its own record lists doubts.", "rev-vdW-DF2": -0.5, "r²SCAN+rVV10": -0.87, "optB88-vdW": -0.44, "RPBE": 0.84}, {"member": "chd*, 2 in the cell, or 1.3 a nm² (chd is 1,3-cyclohexadiene, C6H8)", "note": "Its own record lists doubts.", "rev-vdW-DF2": -0.61, "r²SCAN+rVV10": -0.93, "optB88-vdW": -0.55}, {"member": "cod*, 2 in the cell, or 1.3 a nm² (cod is 1,5-cyclooctadiene, C8H12)", "note": "Its own record lists doubts.", "rev-vdW-DF2": -0.5, "r²SCAN+rVV10": -0.79, "optB88-vdW": -0.36, "RPBE": 0.48}, {"member": "dmbd*, 2 in the cell, or 1.3 a nm² (dmbd is 2,3-dimethylbutadiene, C6H10)", "note": "Its own record lists doubts.", "rev-vdW-DF2": -0.54, "r²SCAN+rVV10": -0.86, "optB88-vdW": -0.49, "RPBE": 0.49}, {"member": "dmpd*, 2 in the cell, or 1.3 a nm² (dmpd is 2,4-dimethylpentadienyl, C7H11)", "note": "Its own record lists doubts.", "rev-vdW-DF2": -0.53, "r²SCAN+rVV10": -0.74, "optB88-vdW": -0.56, "RPBE": 0.44}, {"member": "hfac*, 2 in the cell, or 1.3 a nm² (hfac is hexafluoroacetylacetonate, C5HO2F6)", "note": "Its own record lists doubts.", "rev-vdW-DF2": -0.73, "r²SCAN+rVV10": -1.09, "optB88-vdW": -0.66, "RPBE": 0.36}, {"member": "(Cp)*, 3 in the cell, or 1.9 a nm² (Cp is cyclopentadienyl, C5H5)", "note": "Its own record lists doubts.", "rev-vdW-DF2": -0.57, "r²SCAN+rVV10": -0.93, "optB88-vdW": -0.49, "RPBE": 0.62}, {"member": "(EtCp)*, 3 in the cell, or 1.9 a nm² (EtCp is ethylcyclopentadienyl, C7H9)", "note": "Its own record lists doubts.", "rev-vdW-DF2": -0.43, "r²SCAN+rVV10": -0.77, "optB88-vdW": -0.41, "RPBE": 0.93}, {"member": "(MeCp)*, 3 in the cell, or 1.9 a nm² (MeCp is methylcyclopentadienyl, C6H7)", "note": "Its own record lists doubts.", "rev-vdW-DF2": -0.59, "r²SCAN+rVV10": -0.92, "optB88-vdW": -0.53, "RPBE": 0.5}, {"member": "chd*, 3 in the cell, or 1.9 a nm² (chd is 1,3-cyclohexadiene, C6H8)", "note": "Its own record lists doubts.", "rev-vdW-DF2": -0.52, "r²SCAN+rVV10": -0.7, "optB88-vdW": -0.52, "RPBE": 0.56}, {"member": "CH2CHCHCH2*, 2 in the cell, or 2.0 a nm²", "note": "Its own record lists doubts.", "rev-vdW-DF2": -0.57, "r²SCAN+rVV10": -0.87, "optB88-vdW": -0.57, "RPBE": 0.55}, {"member": "acac*, 4 in the cell, or 2.5 a nm² (acac is acetylacetonate, C5H7O2)", "note": "The saddle's mode hardly changes the reacting C–H distance, so it's mainly another motion, such as a turn, a slide or an approach to the slab. Its own record lists doubts.", "rev-vdW-DF2": -0.45, "r²SCAN+rVV10": -0.69, "optB88-vdW": -0.5}, {"member": "CH2CHCH2*, 3 in the cell, or 2.9 a nm²", "note": "Its own record lists doubts.", "rev-vdW-DF2": -0.49, "r²SCAN+rVV10": -0.88, "optB88-vdW": -0.3, "RPBE": 0.91}, {"member": "PF3*, 3 in the cell, or 2.9 a nm²", "note": "Its own record lists doubts.", "rev-vdW-DF2": -0.6, "r²SCAN+rVV10": -0.92, "optB88-vdW": -0.54, "RPBE": 0.52}, {"member": "tmm*, 3 in the cell, or 2.9 a nm² (tmm is trimethylenemethane, C4H6)", "note": "On the lowest proposed path DFT found no saddle, and its start relaxed straight to the products. Its own record lists doubts.", "r²SCAN+rVV10": -0.3, "optB88-vdW": 0.12, "RPBE": 1.42}, {"member": "Me-amd*, 5 in the cell, or 3.1 a nm² (Me-amd is N,N'-dimethylacetamidinate, C4H9N2)", "note": "Its own record lists doubts.", "rev-vdW-DF2": -0.1, "r²SCAN+rVV10": -0.44, "optB88-vdW": -0.09, "RPBE": 1.37}, {"member": "C2H5*, 5 in the cell, or 4.9 a nm²", "note": "On the lowest proposed path DFT found no saddle, and its start relaxed straight to the products. Its own record lists doubts. ", "r²SCAN+rVV10": -0.73, "optB88-vdW": -0.39, "RPBE": 0.87}, {"member": "CH3*, 6 in the cell, or 5.9 a nm²", "note": "Its own record lists doubts.", "rev-vdW-DF2": -0.29, "r²SCAN+rVV10": -0.55, "optB88-vdW": -0.39, "RPBE": 0.76}, {"member": "CO*, 6 in the cell, or 5.9 a nm²", "note": "Its own record lists doubts.", "rev-vdW-DF2": -0.49, "r²SCAN+rVV10": -0.84, "optB88-vdW": -0.41, "RPBE": 0.77}, {"member": "Cl*, 6 in the cell, or 5.9 a nm²", "note": "Its own record lists doubts.", "rev-vdW-DF2": -0.09, "r²SCAN+rVV10": -0.27, "optB88-vdW": -0.15, "RPBE": 0.8}, {"member": "O*, 6 in the cell, or 5.9 a nm²", "note": "Its own record lists doubts.", "rev-vdW-DF2": -0.16, "r²SCAN+rVV10": -0.43, "optB88-vdW": -0.06, "RPBE": 0.89}, {"member": "CO*, 10 in the cell, or 9.8 a nm²", "note": "Its own record lists doubts.", "rev-vdW-DF2": -0.16, "r²SCAN+rVV10": -0.4, "optB88-vdW": -0.1, "RPBE": 1.24}, {"member": "O*, 10 in the cell, or 9.8 a nm²", "note": "Its own record lists doubts.", "rev-vdW-DF2": 0.14, "r²SCAN+rVV10": -0.14, "optB88-vdW": 0.18, "RPBE": 1.15}, {"member": "F*, 12 in the cell, or 11.8 a nm²", "note": "Its own record lists doubts.", "rev-vdW-DF2": 0.2, "r²SCAN+rVV10": 0.0, "optB88-vdW": 0.31, "RPBE": 1.45}, {"member": "O*, 12 in the cell, or 11.8 a nm²", "rev-vdW-DF2": 0.52, "r²SCAN+rVV10": 0.21, "optB88-vdW": 0.54, "RPBE": 1.52}]}]}